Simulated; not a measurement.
{"subject": "Diffusion of one Al adatom on Ir(111)", "series": ["Adatoms on Ir(111), in which the adatom changes", "Al adatoms on metals' close-packed faces, in which the substrate's metal changes"], "substrate": "The cell has Ir₆₄ and one adatom, in 10.84 × 10.84 Å at 60°, and is 22.1 Å high. It was cut from the fcc crystal (a = 3.834 Å in r²SCAN+rVV10), with close-packed rows along x, and its lowest 32 atoms are held. The clean slab was relaxed in each semilocal method, also from one random shake, which found nothing lower by over 0.02 eV. No other reconstruction was tried, whatever the real face does.", "method": {"r²SCAN+rVV10": "Plane-wave PAW in the DFT code, with a cutoff of 570 eV (the middle of a smooth one), 3 × 3 k-points centred on Γ, Gaussian smearing of 0.15 eV extrapolated to zero, and a dipole correction. Sites and saddles were run without spin, unless a test of each found a lower magnetic state. Each site and saddle is converged to 0.03 eV/Å on DFT's own forces, and each saddle's DFT curvature along its path is negative or nearly zero, unless a doubt says otherwise. Forces had an SCF tolerance of 1e-6 eV an atom, which is looser than the default. Each energy had the default, and the program's search for lower electronic states.", "PBEsol": "Converged in the same way at its own lattice constant (-0.1%), with a cutoff of 420 eV. Its points began at r²SCAN+rVV10's, and it had no search of its own for other sites or paths.", "RPBE": "Converged in the same way at its own lattice constant (+1.4%), with a cutoff of 420 eV. Its points began at r²SCAN+rVV10's, and it had no search of its own for other sites or paths.", "search": "The learned potential PET-MAD-S v1.6.0 and then PET-OMAD-S v1.0.0, corrected to this case's 11 r²SCAN+rVV10 points, proposed the structures. From 6 unlike places it found 2 sites and traced 2 paths between sites, and 4 exchanges with one surface atom, of which DFT followed the lowest if it came within about 0.6 eV of the hops. Every energy here is DFT's, but which sites a saddle joins, and the stability of each point in other directions, rest on that corrected potential. An exchange that DFT didn't follow can still end far below the adatom's lowest site.", "left_out": "The energies have no zero-point or thermal part, and no spin–orbit coupling. The cell is neutral, and the surface has no defects but those named."}, "known_errors": ["Against 87 measured barriers on flat faces, mostly of metals, r²SCAN+rVV10's median error is 26% (0.08 eV), more often too high than too low, which misses our mark of 20%. Between cases that share an adatom or a substrate and differ by over 0.1 eV, it has the right order in 169 of 186 pairs, with a mean error of 47% of the mean difference. The measurements have errors too, and those of different laboratories sometimes differ severalfold. On the 67 that all three have, the median errors are 25% in r²SCAN+rVV10, 26% in PBEsol and 19% in RPBE.", "Against 26 measured adsorption energies of metal atoms, nearly all on metals, r²SCAN+rVV10's median error is 26% (0.53 eV; always guessing the measured median gives 15%), and it binds too strongly in 21. That misses our mark of 10%.", "A harder search from other starts, begun on another potential, was made for 24 random cases of this sort. It changed none of 31 barriers by over 0.03 eV, and 2 more had a value in only one of the searches. Rearranged structures are only met by chance, and it met one over 0.1 eV below the usual search's lowest in 1 of those cases. In one its lowest site was 1.6 eV (20%) higher.", "In 15 random cases on flat metals, two more layers with a finer k-mesh and more vacuum changed barriers by a mean of 0.01 eV (2% of their mean size) and at most 0.03 eV, and adsorption energies by a mean of 0.04 eV (1% or less of their mean size) and at most 0.14 eV. In 1 case the larger cell gave no barrier. In one more the two cells' lowest sites were unlike structures, 2.8 eV apart.", "In 11 random cases on flat metals, a wider cell changed barriers by a mean of 0.01 eV (3% of their mean size) and at most 0.07 eV, and adsorption energies by a mean of 0.04 eV (1% of their mean size) and at most 0.11 eV. In one more the two cells' lowest sites were unlike structures, 1.1 eV apart."], "meanings": "An adsorption energy is from the clean slab and the free atom, and is negative where the atom binds. A barrier for hopping is the highest saddle on the lowest route that was found from the adatom's lowest site to a copy of it, less that site's energy. A structure counts as rearranged, and not as a site, if an atom of the slab has left its place, or if the adatom lies over 2 Å below where it would touch the slab from above (by covalent radii).", "energies_eV": {"barrier for hopping, in the easiest direction": {"r²SCAN+rVV10": 0.267, "PBEsol": 0.247, "RPBE": 0.226}, "adsorption energy": {"r²SCAN+rVV10": -4.766, "PBEsol": -4.709, "RPBE": -3.942}}, "agreement_between_methods": ["The barrier for hopping spans 0.041 eV among these 3 methods, or 17% of their mean size.", "The adsorption energy spans 0.824 eV among these 3 methods, or 18% of their mean size.", "They agree on the sign of each energy that more than one of them gives."], "rates_per_second": {"about": "At 25, 100, 250 and 400 °C, for crossing one copy of that saddle from the site that its barrier counts from, by transition-state theory with no tunnelling or recrossing. Every method takes r²SCAN+rVV10's prefactors, which treat the adatom alone, on a held slab, as a quantum harmonic oscillator. The prefactors haven't been checked against measurements, and an error of 0.1 eV in a barrier changes a rate 49-fold at 25 °C and 5.6-fold at 400 °C.", "hopping, in the easiest direction": {"prefactor": "4.9e12, 4.9e12, 4.8e12, 4.8e12 (from vibrations of 5.8, 5.8 and 9.9 THz at the site, and 7.2 and 9.6 THz across the saddle)", "r²SCAN+rVV10": "1.5e8, 1.2e9, 1.3e10, 4.8e10", "PBEsol": "3.3e8, 2.2e9, 2.0e10, 6.8e10", "RPBE": "7.4e8, 4.3e9, 3.2e10, 9.8e10", "fastest_over_slowest": "4.9, 3.6, 2.5, 2"}}, "routes_in_r²SCAN+rVV10": {"barrier for hopping, in the easiest direction": "Routes of this height span the whole plane. On the corrected potential one of them has 2 moves, of 1.6 and 1.6 Å, and advances by (1.4, 2.4) Å."}, "sites_and_saddles_in_r²SCAN+rVV10": {"lowest site": {"place": "an hcp hollow (above an atom of the second layer)", "nearest_neighbours_A": "3 Ir at 2.43", "height_over_the_clean_slab's_outermost_atom_A": 1.83, "most_displaced_atom_of_the_slab": "Ir, by 0.10 Å", "adatom's_Bader_charge_e": 1.48, "adatom's_Hirshfeld_moment_muB": 0.0, "change_in_the_work_function_eV": -0.52, "atoms_around_the_adatom_A": "Al 0.00 0.00 0.00; Ir -1.43 0.83 -1.78; Ir 1.43 0.83 -1.78; Ir 0.00 -1.66 -1.78; Ir -2.73 -1.58 -1.83; Ir 2.73 -1.58 -1.83; Ir 0.00 3.15 -1.83; Ir 0.00 0.00 -3.98"}, "saddle of the hop": {"energy_over_the_lowest_site_eV": 0.267, "place": "a bridge", "nearest_neighbours_A": "2 Ir at 2.38", "height_over_the_clean_slab's_outermost_atom_A": 1.93, "most_displaced_atom_of_the_slab": "Ir, by 0.10 Å", "adatom's_Bader_charge_e": 1.35, "adatom's_Hirshfeld_moment_muB": 0.22, "cell's_moment_muB": 0.4, "change_in_the_work_function_eV": -0.5, "adatom's_rough_share_of_the_motion_along_the_path": 0.96, "atoms_around_the_adatom_A": "Al 0.00 0.00 0.00; Ir -1.44 -0.07 -1.89; Ir 1.44 -0.07 -1.89; Ir 0.00 2.27 -1.89; Ir 0.00 -2.45 -1.90; Ir -2.73 2.28 -1.93; Ir 2.73 2.28 -1.93; Ir -2.72 -2.44 -1.94; Ir 2.72 -2.44 -1.94; Ir 0.00 -0.86 -4.09"}, "other site 1": {"energy_over_the_lowest_site_eV": 0.121, "place": "an fcc hollow (above no atom of the second layer)", "nearest_neighbours_A": "3 Ir at 2.45", "height_over_the_clean_slab's_outermost_atom_A": 1.9, "most_displaced_atom_of_the_slab": "Ir, by 0.08 Å", "adatom's_Bader_charge_e": 1.43, "adatom's_Hirshfeld_moment_muB": 0.0, "change_in_the_work_function_eV": -0.5, "atoms_around_the_adatom_A": "Al 0.00 0.00 0.00; Ir -1.40 -0.81 -1.84; Ir 1.40 -0.81 -1.84; Ir 0.00 1.62 -1.84; Ir 0.00 -3.16 -1.89; Ir -2.73 1.58 -1.89; Ir 2.74 1.58 -1.89"}}, "clean_surface": {"work_function_eV": {"r²SCAN+rVV10": 5.57, "PBEsol": 5.57, "RPBE": 5.31}, "top_layer's_d_band_centre_from_the_Fermi_level_eV": {"r²SCAN+rVV10": {"Ir": -2.32}}}, "free_atom": {"moment_muB": {"r²SCAN+rVV10": 1.0, "PBEsol": 1.0, "RPBE": 1.0}}, "run_times": ["r²SCAN+rVV10 relaxation of a bulk metal in the DFT code (1 atoms): 12 s on 8 vCPUs (AMD EPYC).", "r²SCAN+rVV10 relaxation of a clean slab (64 atoms): 551 s on 16 vCPUs (AMD EPYC).", "search for sites and paths on the learned potential PET-MAD-S v1.6.0 (65 atoms): 134 s on 8 vCPUs (Intel Xeon).", "r²SCAN+rVV10 single points that steer the search in the DFT code (65 atoms): 267 s on 16 vCPUs (AMD EPYC).", "search for sites and paths on the learned potential PET-OMAD-S v1.0.0, corrected to the DFT points so far, 2 runs (65 atoms): 89 to 110 s each on 8 vCPUs (AMD EPYC).", "r²SCAN+rVV10 points that settle a minimum, and its search for lower states, in the DFT code, 2 runs (65 atoms): 1,013 to 1,654 s each on 16 vCPUs (Intel Xeon).", "r²SCAN+rVV10 points that settle a saddle, and its search for lower states, in the DFT code (65 atoms): 2,003 s on 16 vCPUs (Intel Xeon).", "r²SCAN+rVV10 single point of a clean slab, with the search for lower states, in the DFT code (64 atoms): 474 s on 16 vCPUs (AMD EPYC).", "r²SCAN+rVV10 states of a free atom in the DFT code (1 atoms): 332 s on 8 vCPUs (AMD EPYC).", "r²SCAN+rVV10 single points for the adatom's vibrations in the DFT code, 2 runs (65 atoms): 395 to 990 s each on 16 vCPUs (Intel Xeon, Intel Xeon 6975P-C).", "PBEsol relaxation of a bulk metal in the DFT code (1 atoms): 8 s on 8 vCPUs (AMD EPYC).", "PBEsol relaxation of a clean slab, 2 runs (64 atoms): 17 to 185 s each on 16 vCPUs (AMD EPYC).", "PBEsol single point of a clean slab, with the search for lower states, in the DFT code (64 atoms): 175 s on 16 vCPUs (AMD EPYC).", "PBEsol states of a free atom in the DFT code (1 atoms): 65 s on 8 vCPUs (AMD EPYC).", "PBEsol points that settle a minimum, and its search for lower states, in the DFT code, 2 runs (65 atoms): 170 to 211 s each on 16 vCPUs (AMD EPYC).", "PBEsol points that settle a saddle, and its search for lower states, in the DFT code (65 atoms): 310 s on 16 vCPUs (Intel Xeon 6975P-C).", "RPBE relaxation of a bulk metal in the DFT code (1 atoms): 9 s on 8 vCPUs (AMD EPYC).", "RPBE relaxation of a clean slab, 2 runs (64 atoms): 16 to 190 s each on 16 vCPUs (AMD EPYC).", "RPBE single point of a clean slab, with the search for lower states, in the DFT code (64 atoms): 210 s on 16 vCPUs (AMD EPYC).", "RPBE states of a free atom in the DFT code (1 atoms): 41 s on 8 vCPUs (AMD EPYC).", "RPBE points that settle a minimum, and its search for lower states, in the DFT code, 2 runs (65 atoms): 269 to 602 s each on 16 vCPUs (Intel Xeon, Intel Xeon 6975P-C).", "RPBE points that settle a saddle, and its search for lower states, in the DFT code (65 atoms): 516 s on 16 vCPUs (Intel Xeon)."]}